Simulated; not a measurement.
{"formula": "SrPbTi2O6", "space_group": "Amm2", "property": "refractive index and optical absorption", "method": {"name": "r²SCAN by independent particles, moved to HSE06's gap, without excitons, local fields, phonons or spin–orbit coupling", "program": "dft", "known_error": "In our tests on 54 crystals with direct gaps over 1.2 eV, it missed the refractive index measured below the gap by 3% on average, while Abbe numbers were about a quarter too high, and absorption near the edge was often only half the measured."}, "notes": ["If p, d or f levels of Pb form a band edge, spin–orbit coupling mixes them, which can brighten a weak or forbidden transition, though not one that parity forbids, and can shrink the spread between polarisations.", "The onsets share the error of HSE06's gap. In our tests on 25 oxides of early transition metals to which it gave 2 to 4 eV, HSE06 missed the measured gap, mostly an edge of absorption, by 0.4 eV on average, and was usually too wide.", "Coordinates of k are in the reciprocal axes of the conventional cell.", "The remaining notes are on the crystal's structure and ground state.", "The gap in r²SCAN is typically 20 to 30% too narrow, by our tests."], "caution": "The crystal's structure or ground state is in some doubt; see the notes after the results.", "structure": {"cell": {"a": 3.898, "b": 7.788, "c": 8.167}, "sites": [["Sr", "2a", 0, 0, 0], ["Pb", "2a", 0, 0, 0.4799], ["Ti", "4e", 0.5, 0.2538, 0.2508], ["O", "2b", 0.5, 0, 0.2912], ["O", "2b", 0.5, 0, 0.7766], ["O", "4d", 0, 0.2434, 0.2827], ["O", "4e", 0.5, 0.2338, 0.0321]], "relaxed_in": "r²SCAN", "starting_structure": "a calculated one, made by putting other elements into a structure from the Materials Project or the Crystallography Open Database and relaxing it with the learned potential PET-OMat"}, "values": {"refractive_index_at_long_wavelengths": 2.32, "electronic_permittivity": 5.36, "refractive_index_at_589_nm": 2.4, "refractive_index_at_589_nm_by_polarisation": {"along a": 2.41, "along b": 2.42, "along c": 2.38}, "birefringence_at_long_wavelengths": 0.022, "birefringence_at_589_nm": 0.037, "abbe_number": 20, "onset_of_direct_absorption_at_1_per_μm_eV": 3.92, "onset_above_band_gap_eV": 0.92, "onset_of_direct_absorption_at_10_per_μm_eV": 4.26, "direct_absorption_at_589_nm_per_μm": 0, "efficiency_of_an_ideal_solar_cell_0.5_μm_thick_by_direct_absorption_percent": 0.7}, "measured": ["Measured on Pb0.5Sr0.5TiO3 (alloy): refractive index 2.27 (film, at 532 nm)."], "ground_state": {"method": "r²SCAN", "program": "dft", "energy_above_hull_meV_per_atom": 6, "magnetic_order": "none"}, "notes_on_the_results": {"notes": ["Every transition is moved up by 0.88 eV, which makes the least direct gap 3.01 eV, as in HSE06. That is also its band gap.", "The transition across r²SCAN's least direct gap, at the zone-boundary point k = (0, 0, 1), is forbidden or nearly so: its Kane energy 2|p|²/m is under 0.01 eV. The first transition at that point whose mean Kane energy is 1 eV or more lies 1.19 eV higher.", "Direct absorption that is under 1 per μm, but can still matter in a thick piece, begins at the least direct gap of 3.01 eV.", "Some polarisation reaches 1 per μm at 3.79 eV, and at 4.27 eV all of them do, a spread of 0.48 eV. By axis, it is first reached at 3.86 eV along a, 3.79 eV along b and 4.27 eV along c.", "Up to 10 eV, the mean ε₂, smoothed by 0.1 eV, has peaks of 11 at 5.7 eV and 8.2 at 7.7 eV.", "Sunlight (AM1.5G) offers 1.8 mA/cm² above the band gap of 3.01 eV, of which a film 500 nm thick on a mirror, with no reflection at its front, absorbs 0.3. With only the radiative loss of a perfect absorber with that gap, a film's efficiency would be 0.7%.", "The remaining notes are on the crystal's structure and ground state.", "The crystal's relaxation moved far from the starting structure."]}, "run_times": {"this_property": ["HSE06 single point with band energies (10 atoms, 64 k-points, bands at 1 k-point): 15 s on 16 vCPUs (AMD EPYC).", "r²SCAN single point with independent-particle optics, 2 runs (10 atoms, 128 k-points): 10 s (1 k-point for the optics, 30 empty bands) and 70 s (44 empty bands, k·p interpolation between the k-points) on 4 vCPUs (AMD EPYC 9R45).", "Together these used 9.3 vCPU-minutes."]}}